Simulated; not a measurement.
{"formula": "Lu2Mo3O12", "space_group": "P-42_1m", "property": "band gap", "method": {"name": "HSE06, without phonons or spin–orbit coupling, but for the values that name the coupling", "program": "dft"}, "notes": ["HSE06's band edges were sought on its k-mesh, at points where the ground state's bands lie at or near their edges, and where its own levels pointed to a narrower gap. So a place that symmetry doesn't fix is usually taken from those bands, and is only rough.", "Coordinates of k are in the reciprocal axes of the conventional cell."], "values": {"band_gap_eV": 4.98, "gap_type": "indirect", "valence_top_at": "near k = (0.33, 0.33, 0.5)", "conduction_bottom_at": "Γ", "least_direct_gap_eV": 5.02, "least_direct_gap_at": "Γ", "band_gap_with_spin_orbit_eV": 4.95}, "structure": {"cell": {"a": 7.267, "c": 10.44}, "sites": [["Lu", "4e", 0.1851, 0.6851, 0.2613], ["Mo", "2a", 0, 0, 0], ["Mo", "4e", 0.2058, 0.7058, 0.6443], ["O", "4e", 0.1932, 0.6932, 0.4768], ["O", "4e", 0.3746, 0.8746, 0.691], ["O", "8f", 0.0082, 0.2244, 0.7046], ["O", "8f", 0.0404, 0.8069, 0.098]], "relaxed_in": "r²SCAN", "starting_structure": "a guess, made by putting other elements into another crystal's structure, and relaxing or resizing it with learned potentials"}, "ground_state": {"method": "r²SCAN", "program": "dft", "energy_above_hull_meV_per_atom": 13, "band_gap_eV": 3.92, "magnetic_order": "none"}, "notes_on_the_results": {"notes": ["The gap with spin–orbit coupling is HSE06's, less the 0.03 eV that the coupling takes from the gap in r²SCAN on this structure.", "The remaining notes are on the crystal's structure and ground state.", "The crystal lies 13 meV per atom above another structure of this formula, one from the Materials Project in space group Pbcn."], "on_the_method": {"known_error": "In our tests on 35 oxides of early transition metals to which it gave over 4 eV, HSE06's gap was always wider than the measured one, mostly an edge of absorption, by 1.0 eV on average."}}, "run_times": {"this_property": ["HSE06 single point with band energies (34 atoms, 18 k-points, bands at 4 k-points): 58 s on 16 vCPUs (AMD EPYC).", "r²SCAN+SOC single point with band energies (34 atoms, 36 k-points, with a search for the band edges over many further k-points): 2.9 min on 16 vCPUs (AMD EPYC).", "Together these used 62 vCPU-minutes.", "Of these, the runs added for a study of the band edges with spin–orbit coupling (methods run: r²SCAN+SOC) used 47 vCPU-minutes.", "A calculation may also rest on runs that weren't added for it."]}}